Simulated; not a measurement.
{"material": "amorphous Si₆₈Li₂₁Y₁₁ oxide", "nominal_atomic_percent": {"Li": 7.98, "O": 61.98, "Si": 25.86, "Y": 4.18}, "how_its_cells_were_made": "The learned potential PET-MAD-S 1.6 cooled 6 melts of about 99 atoms (starting temperature 4300 to 4500 K) at 120 K/ps, with its pressure corrected to DFT's, to 45% of their starting temperature, and then to 300 K in a few ps. VASP, in r²SCAN+rVV10 without spin, then relaxed each glass's atoms and volume at 0 K. Springs kept the hot anions from pairing. So fast a quench leaves more disorder than a real glass has, and the composition may really crystallise or unmix.", "cell": "Number 5 of 6. One cell's values scatter about the glass's.", "atoms_in_the_cell": {"Li": 8, "O": 60, "Si": 25, "Y": 4}, "structure": {"method": "A learned potential's quench, last relaxed in r²SCAN+rVV10 by our DFT code.", "cubic_cell_side_angstrom": 10.669, "positions_angstrom": {"Li": [[6.63, 8.5, 3.94], [0.92, 2.29, 0.11], [5.17, 2.51, 9.68], [5.02, 10.64, 2.94], [9.48, 4.2, 7.18], [5.32, 2.44, 1.71], [7.68, 1.11, 7.95], [8.38, 2.47, 9.86]], "O": [[10.0, 1.26, 10.07], [5.69, 3.3, 7.95], [10.25, 5.82, 8.57], [10.37, 2.26, 4.6], [8.41, 7.65, 8.69], [5.94, 8.75, 6.87], [3.06, 3.92, 9.42], [8.99, 8.25, 1.78], [4.99, 8.31, 1.07], [2.4, 5.0, 7.34], [5.42, 7.68, 9.24], [9.16, 2.62, 8.04], [2.67, 7.46, 2.42], [1.91, 3.58, 3.91], [5.35, 0.72, 6.91], [10.58, 4.77, 5.2], [5.04, 6.81, 3.06], [3.86, 5.67, 5.21], [3.47, 2.44, 7.26], [1.26, 3.02, 6.5], [0.91, 1.27, 1.81], [6.86, 1.49, 9.67], [8.47, 8.76, 4.37], [5.83, 6.02, 7.32], [3.08, 8.61, 10.0], [1.94, 10.27, 8.46], [9.81, 3.75, 2.5], [3.93, 5.99, 0.57], [7.76, 9.94, 0.21], [5.91, 0.76, 1.47], [0.65, 9.41, 0.07], [1.17, 2.48, 8.77], [5.3, 10.17, 9.89], [4.28, 4.27, 3.06], [7.71, 0.05, 6.27], [8.91, 1.06, 2.95], [7.59, 4.33, 6.59], [0.19, 8.42, 7.98], [6.78, 6.01, 0.96], [10.5, 3.91, 10.55], [1.57, 5.92, 10.25], [7.18, 4.88, 9.3], [9.62, 6.85, 6.34], [10.64, 9.54, 3.25], [5.66, 9.96, 4.58], [9.62, 5.93, 0.58], [2.74, 0.4, 0.22], [2.93, 10.31, 2.84], [7.98, 3.7, 0.72], [5.39, 3.7, 0.36], [6.36, 5.17, 4.43], [10.45, 7.04, 3.81], [1.59, 6.84, 5.62], [10.37, 0.41, 7.5], [2.26, 4.14, 1.31], [7.96, 3.13, 4.24], [5.6, 2.9, 5.45], [3.42, 2.04, 2.24], [3.67, 7.4, 7.15], [0.96, 9.72, 5.82]], "Si": [[6.18, 10.2, 6.07], [5.0, 2.28, 6.85], [9.41, 4.33, 1.05], [6.66, 4.62, 0.22], [6.56, 4.68, 7.85], [0.04, 6.37, 5.26], [6.5, 0.32, 0.05], [9.72, 7.28, 7.92], [2.91, 3.52, 2.64], [9.22, 2.53, 3.43], [2.28, 3.39, 7.88], [4.07, 7.12, 1.75], [2.01, 9.84, 10.05], [0.07, 5.49, 10.08], [9.53, 8.31, 3.26], [10.37, 1.72, 8.56], [2.84, 4.95, 10.66], [2.9, 6.18, 6.4], [0.8, 3.39, 5.06], [2.43, 0.77, 1.8], [0.78, 9.83, 7.43], [4.86, 5.48, 3.96], [4.65, 8.76, 10.2], [5.25, 7.51, 7.62], [6.9, 3.85, 5.17]], "Y": [[7.73, 7.71, 0.07], [1.92, 8.8, 3.9], [9.51, 10.64, 5.07], [9.82, 10.53, 1.13]]}}, "density": {"method": "The volume that VASP's r²SCAN+rVV10 gave after the learned potential's quench.", "known_error": "It was 4% from the measured density (root mean square) in 45 oxide glasses and dense films.", "g_per_cm3": 2.83}, "thermal_conductivity": {"method": "Calculated by the harmonic theory of Allen and Feldman, in r²SCAN+rVV10 without spin, by our plane-wave PAW DFT code. That relaxed the cell's atoms again at its volume, to 0.003 eV/Å, and found its force constants by perturbation theory, at 500 eV and Γ. They were interpolated to 4×4×4 wavevectors, with the long-ranged forces of the Born charges. A mode's diffusivity sums its couplings to the others by the heat flux, and we gave that sum's delta function a Gaussian's standard deviation of 1.5 meV, which is four spacings of the lower half of the modes. The modes have Bose–Einstein statistics, and the structure is frozen at every temperature. Anharmonicity, the long free paths of sound waves, any electrons' heat and a film's interfaces are left out.", "known_error": "It usually reads low, and it failed its check on films. For about 55 bulk oxide glasses at room temperature, it gave a median 0.8 of the measured value, and 0.65 to 1.1 for eight in ten. About a quarter of those were measured as diffusivities, which we multiplied by our own heat capacities. For 19 oxide and nitride films the median was 0.8 too, but that range was 0.5 to 1.6, and it predicted the changes between one laboratory's films no better than assuming none. In–Zn and In–Ga–Zn oxides read 0.45 to 0.75, and no oxide of Hf or Zr could be checked. Other temperatures are nearly unchecked, and the cold values can be much lower still, as Si₃N₄'s was at 100 K.", "at_300_k_w_per_m_k": 0.94, "along_x_y_and_z_at_300_k_w_per_m_k": [0.853, 0.937, 1.03], "by_temperature_w_per_m_k": {"100 K": 0.466, "150 K": 0.65, "200 K": 0.778, "250 K": 0.871, "300 K": 0.94, "400 K": 1.03, "500 K": 1.09, "600 K": 1.13}}, "dielectric_response": {"method": "Perturbation theory in r²SCAN+rVV10 by our DFT code, on a shifted 2×2×2 mesh, with the ions' part from the harmonic modes at Γ. One soft mode can dominate that part in a cell.", "known_error": "These weren't themselves checked against measurements. In 356 oxide cells both constants were a median 2% above those of a method in VASP, whose static constant erred by about 25% against measured oxides. That one was 1.6 to 1.8 times too high for five of nine films with much La or Zr, and only 0.4 to 0.6 of the four highest measured constants, those of Nb₂O₅, SrTa₂O₆, LaLuO₃ and a bismuth borate.", "electronic_dielectric_constant": 2.56, "static_dielectric_constant": 6.36, "mean_born_charges_e": {"Li": 1.07, "O": -1.72, "Si": 3.23, "Y": 3.54}}, "run_times": ["r²SCAN+rVV10 relaxation, perturbation theory with a field and Allen–Feldman sums in our DFT code (97 atoms): 338 s on 16 vCPUs (AMD EPYC)."]}